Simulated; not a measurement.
{"formula": "BaNi2Al2", "space_group": "P4/nmm", "property": "electric field gradients and quadrupole couplings", "method": {"name": "r²SCAN", "program": "our DFT code", "known_error": "In our tests on 74 crystals, 83 quadrupole couplings of various elements lay typically 10% from the measured ones, and within 25% four times in five, though small ones can be far off."}, "notes": ["The gradients are for atoms at rest. Vzz is the tensor's principal value of largest size. A coupling is the size of eQVzz/h, for the isotope's tabulated quadrupole moment Q (Stone, IAEA, INDC(NDS)-0833, 2021). A site's number counts its element's sites in the structure's order."], "caution": "Some of these results are doubtful; see the notes after them.", "structure": {"origin_choice": 2, "cell": {"a": 4.172, "c": 11.684}, "sites": [["Ba", "2c", 0.25, 0.25, 0.2495], ["Ni", "2a", 0.75, 0.25, 0], ["Ni", "2c", 0.25, 0.25, 0.6072], ["Al", "2b", 0.75, 0.25, 0.5], ["Al", "2c", 0.25, 0.25, 0.9086]], "relaxed_in": "r²SCAN", "starting_structure": "a guess, made by putting other elements into a known structure and scaling its cell"}, "values": {"sites": {"Ba": {"Vzz_1e21_V_per_m2": -9.2, "asymmetry": 0.0, "isotope": "137Ba", "quadrupole_coupling_size_MHz": 52.5, "highest_NQR_line_MHz": 26.3}, "Ni1": {"Vzz_1e21_V_per_m2": -0.64, "asymmetry": 0.0, "isotope": "61Ni", "quadrupole_coupling_size_MHz": 2.5, "highest_NQR_line_MHz": 1.25}, "Ni2": {"Vzz_1e21_V_per_m2": -0.05, "asymmetry": 0.0, "isotope": "61Ni", "quadrupole_coupling_size_MHz": 0.191, "highest_NQR_line_MHz": 0.095}, "Al1": {"Vzz_1e21_V_per_m2": -0.46, "asymmetry": 0.0, "Vzz_axis": "along c", "isotope": "27Al", "quadrupole_coupling_size_MHz": 1.63, "highest_NQR_line_MHz": 0.489}, "Al2": {"Vzz_1e21_V_per_m2": 1.57, "asymmetry": 0.0, "Vzz_axis": "along c", "isotope": "27Al", "quadrupole_coupling_size_MHz": 5.58, "highest_NQR_line_MHz": 1.67}}}, "ground_state": {"method": "r²SCAN", "program": "our DFT code", "energy_above_hull_meV_per_atom": 305, "magnetic_order": "none"}, "notes_on_the_results": {"notes": ["By Löwdin's projections, Al1's p orbital along the axis of Vzz holds 0.79 electrons, and the two across it 0.70 each on average; Al2's p orbital along the axis of Vzz holds 0.77 electrons, and the two across it 0.75 each on average. These counts move charge from anions to cations, so they compare only between sites with like neighbours, and to about 0.03 electron. In our tests an imbalance of under 0.2 electron followed the gradient poorly.", "The gradient at Ni1 and Ni2 is less sure than the known error says. In our repeats of gradients over 0.3 × 10²¹ V/m² that passed our other checks, our DFT code's and VASP's sizes differed by over a quarter at 17 of 48 sites of Ni and 12 of 44 of Ir, against 4% of all others.", "At Ba, Ni1 and Ni2, a coarser mesh of k-points may change the gradient by up to a quarter, or by 0.04 × 10²¹ V/m² where it is small.", "The remaining notes are on the crystal's structure and ground state.", "The crystal's relaxation moved far from the starting structure."]}, "run_times": {"this_property": ["Our DFT code, r²SCAN single point with electric field gradients, 2 runs (10 atoms): 11 s (968 k-points) and 16 s (1,960 k-points) on 16 vCPUs (AMD EPYC).", "Our DFT code, r²SCAN single point (10 atoms, 432 k-points): 24 s on 4 vCPUs (AMD EPYC).", "Together these used 8.8 vCPU-minutes."]}}